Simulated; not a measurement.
{"formula": "BiNiIO6", "space_group": "P-31c", "property": "electric field gradients and quadrupole couplings", "method": {"name": "r²SCAN", "program": "our DFT code", "known_error": "In our tests on 74 crystals, none a known magnet or with a U, 83 quadrupole couplings lay typically 10% from the measured ones, but small ones can be far off, and in four salts with nearly degenerate d orbitals Fe's Mössbauer splittings were mostly 1.6 to 3 times too large."}, "notes": ["The gradients are for atoms at rest. Vzz is the tensor's principal value of largest size. A coupling is the size of eQVzz/h, for the isotope's tabulated quadrupole moment Q (Stone, IAEA, INDC(NDS)-0833, 2021, and for Bi arXiv:2503.19488). The gradients are calculated with harder PAW data than usual, which can change the gradients at elements other than Bi by about a tenth.", "Spin–orbit coupling is left out, which can move the gradients at and beside Bi and I. In our tests it moved some heavy elements' by next to nothing, and Bi's in Bi₂Se₃ by over half.", "The gradient at Ni is less sure than the known error says. In our repeats of gradients over 0.3 × 10²¹ V/m² that passed our other checks, our DFT code's and VASP's sizes differed by over a quarter at 17 of 48 sites of Ni and 12 of 44 of Ir, against 4% of all others.", "The gradients are those of the magnetic state, whose order, uneven filling of the orbitals or slight distortion can give a site a gradient or an asymmetry that the structure's symmetry forbids. Where it makes a site's atoms differ, the largest is given. An NQR line leaves out the hyperfine field of that order, which would split it.", "The remaining notes are on the crystal's structure and ground state.", "With spin–orbit coupling a gap in r²SCAN is usually too narrow, so it needn't be nearer the real one than the gap without.", "r²SCAN can choose the wrong magnetic order, or give one to a crystal that really has none."], "caution": "The crystal's structure or ground state is in some doubt; see the notes after the results.", "values": {"sites": {"Bi": {"Vzz_1e21_V_per_m2": -9.49, "asymmetry": 0.01, "Vzz_axis": "along c", "isotope": "209Bi", "quadrupole_coupling_size_MHz": 96.8, "highest_NQR_line_MHz": 16.1}, "Ni": {"Vzz_1e21_V_per_m2": 0.45, "asymmetry": 0.04, "isotope": "61Ni", "quadrupole_coupling_size_MHz": 1.76, "highest_NQR_line_MHz": 0.878}, "I": {"Vzz_1e21_V_per_m2": 2.23, "asymmetry": 0.0, "isotope": "127I", "quadrupole_coupling_size_MHz": 37.0, "highest_NQR_line_MHz": 11.1}, "O": {"Vzz_1e21_V_per_m2": 13.8, "asymmetry": 0.57, "isotope": "17O", "quadrupole_coupling_size_MHz": 8.56, "highest_NQR_line_MHz": 2.43}}}, "structure": {"cell": {"a": 5.196, "c": 9.91}, "sites": [["Bi", "2b", 0, 0, 0], ["Ni", "2c", "1/3", "2/3", 0.25], ["I", "2d", "2/3", "1/3", 0.25], ["O", "12i", 0.0216, 0.3784, 0.6422]], "relaxed_in": "r²SCAN", "starting_structure": "a calculated one from the Alexandria database"}, "ground_state": {"method": "r²SCAN", "program": "our DFT code", "energy_above_hull_meV_per_atom": 0, "magnetic_order": "antiferromagnetic"}, "notes_on_the_results": {"notes": ["By Löwdin's projections, Bi's p orbital along the axis of Vzz holds 0.50 electrons, and the two across it 0.46 each on average. These counts move charge from anions to cations, so they compare only between sites with like neighbours, and to about 0.03 electron. In our tests an imbalance of under 0.2 electron followed the gradient poorly.", "The remaining notes are on the crystal's structure and ground state.", "The ground state's band edges weren't searched for again with spin–orbit coupling, so its gap with that may be too wide.", "Without a U, the gap in r²SCAN of a compound with moments on an open d shell can be several times too narrow."]}, "run_times": {"this_property": ["Our DFT code, r²SCAN single point with electric field gradients (36 atoms, 96 k-points, spin-polarised, 800 eV cutoff): 6.8 min on 16 vCPUs (Intel Xeon).", "Our DFT code, r²SCAN single point (36 atoms, 96 k-points, spin-polarised): 2.0 min on 16 vCPUs (Intel Xeon).", "Together these used 2.3 vCPU-hours."]}}